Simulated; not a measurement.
{"formula": "Na2InPaTe4", "space_group": "P2/m", "property": "plasma frequency and Fermi velocity", "method": {"name": "r²SCAN+rVV10", "program": "The DFT code and BoltzTraP2 26.3.1", "known_error": "In our tests on 28 metals, its plasma frequencies missed the measured ones by 13% in the median and were mostly too high, most of all in the magnets Fe and FeSn, at 1.7 and 2.6 times the measured."}, "notes": ["BoltzTraP2 interpolated the bands from 306 irreducible k-points. The sums over the Fermi surface are at 300 K, without spin–orbit coupling. The plasma frequency is Drude's, unscreened. All electrons are taken to have one mean free path λ, which isn't calculated. Correlations that make electrons heavier are left out.", "In reality an actinide's 5f bands are much changed by spin–orbit coupling and by correlation, which are left out, so these figures are only a rough guide wherever those bands reach the Fermi level.", "These are the figures of the magnetic order that is given, and can change much with that order.", "The remaining notes are on the crystal's structure and ground state.", "Few compounds of Pa have been made, so a missing competing phase is likelier than usual.", "A partly filled 5f shell has several states in r²SCAN, and a calculation can end in one that is up to 0.1 eV per atom above the lowest, with another gap and another ranking of the magnetic orders. In our tests, r²SCAN's volumes for metals with moments on uranium, plutonium or americium ran from 6% too small to 15% too large.", "The ground state's moments on protactinium are the spins alone, without the orbital moments that spin–orbit coupling brings. The real moments on protactinium, and their order, may be quite different, and in many such metals they vanish.", "DFT can miss strong correlation in the 5f bands of protactinium, so the real states at the Fermi level may be quite different.", "r²SCAN+rVV10 can give a metal moments that are too large, or that the real one lacks, and can choose the wrong order."], "caution": "The crystal's structure or ground state is in some doubt; see the notes after the results.", "values": {"plasma_frequency_eV": 1.71, "rms_fermi_velocity_1e5_m_per_s": 3.27, "resistivity_times_mean_free_path_1e-16_ohm_m2": 60.5, "lowest_plasma_frequency_eV": 0.38, "highest_plasma_frequency_eV": 2.11, "resistivity_times_mean_free_path_along_best_axis_1e-16_ohm_m2": 40.5, "resistivity_times_mean_free_path_along_worst_axis_1e-16_ohm_m2": 714}, "structure": {"cell": {"a": 7.7, "b": 4.367, "c": 7.921, "beta": 108.48}, "sites": [["Na", "1a", 0, 0, 0], ["Na", "1f", 0, 0.5, 0.5], ["In", "1e", 0.5, 0.5, 0], ["Pa", "1g", 0.5, 0, 0.5], ["Te", "2m", 0.2682, 0, 0.7475], ["Te", "2n", 0.2625, 0.5, 0.258]], "relaxed_in": "r²SCAN+rVV10", "starting_structure": "a calculated one from the Alexandria database"}, "ground_state": {"method": "r²SCAN+rVV10", "program": "dft", "energy_above_hull_meV_per_atom": 64, "magnetic_order": "antiferromagnetic", "kind_of_order_is_decided_in_this_method": false}, "notes_on_the_results": {"notes": ["The plasma frequency is 2.11 eV along c, 2.04 along b and 0.38 normal to the bc plane, with a root mean square of 1.71. On their own k-mesh, these sums have 0.33 states per eV and atom at the Fermi level.", "The resistivity times λ is 40.5 × 10⁻¹⁶ Ω m² along b, 42.6 at 2° from c and 714 at 2° from the normal to the bc plane, with a harmonic mean of 60.5.", "The remaining notes are on the crystal's structure and ground state.", "The magnetic order is undecided, since the lowest states are too close to rank with confidence."]}, "run_times": {"this_property": ["r²SCAN+rVV10 single point with band energies, 5 runs (16 atoms, 196 k-points, spin-polarised): from 40 s (bands at 50 k-points) to 4.2 min (bands at 306 k-points) on 16 vCPUs (Intel Xeon), summing to 12 min.", "BoltzTraP2, band interpolation and Boltzmann transport, 3 runs (16 atoms, 8 bands): from 2 s (50 irreducible k-points) to 3 s (306 irreducible k-points) on 4 vCPUs (Intel Xeon), summing to 7 s.", "Together these used 3.2 vCPU-hours."]}}